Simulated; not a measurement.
{"formula": "LiBi2TaS6", "space_group": "R3", "property": "refractive index and optical absorption", "method": {"name": "r²SCAN by independent particles, moved to HSE06's gap, without excitons, local fields, phonons or spin–orbit coupling", "program": "dft", "known_error": "In our tests on 54 crystals with direct gaps over 1.2 eV, it missed the refractive index measured below the gap by 3% on average, while Abbe numbers were about a quarter too high, and absorption near the edge was often only half the measured."}, "notes": ["If p, d or f levels of Bi form a band edge, spin–orbit coupling mixes them, which can brighten a weak or forbidden transition, though not one that parity forbids.", "The onsets share the error of HSE06's gap. In our tests on 56 compounds of Tl, Pb or Bi, HSE06 without spin–orbit coupling missed the measured gap by 0.5 eV on average, and was usually too wide.", "Coordinates of k are in the reciprocal axes of the conventional cell.", "The remaining notes are on the crystal's structure and ground state.", "Without spin–orbit coupling, the gap in r²SCAN of a compound of Pb, Bi or Po can be far wider than the real one, as it is in PbTe and Bi₂Te₃.", "With spin–orbit coupling a gap in r²SCAN is usually too narrow, so it needn't be nearer the real one than the gap without."], "caution": "Some of these results are doubtful; see the notes after them.", "structure": {"cell": {"a": 6.785, "c": 17.608}, "sites": [["Li", "3a", 0, 0, 0], ["Bi", "3a", 0, 0, 0.2165], ["Bi", "3a", 0, 0, 0.7127], ["Ta", "3a", 0, 0, 0.5104], ["S", "9b", 0.0309, 0.6333, 0.2738], ["S", "9b", 0.0687, 0.3388, 0.1106]], "relaxed_in": "r²SCAN", "starting_structure": "a calculated one from the Alexandria database"}, "values": {"refractive_index_at_long_wavelengths": 3.19, "electronic_permittivity": 10.2, "refractive_index_at_589_nm": 4.25, "refractive_index_at_589_nm_by_polarisation": {"across c": 4.44, "along c": 3.86}, "birefringence_at_long_wavelengths": 0.258, "birefringence_at_589_nm": 0.575, "abbe_number": null, "onset_of_direct_absorption_at_1_per_μm_eV": 1.93, "onset_above_band_gap_eV": 0.12, "onset_of_direct_absorption_at_10_per_μm_eV": 2.16, "direct_absorption_at_589_nm_per_μm": 5.9, "efficiency_of_an_ideal_solar_cell_0.5_μm_thick_by_direct_absorption_percent": 22.3}, "ground_state": {"method": "r²SCAN", "program": "dft", "energy_above_hull_meV_per_atom": 29, "magnetic_order": "none"}, "notes_on_the_results": {"notes": ["Every transition is moved up by 0.43 eV, which makes the least direct gap 1.93 eV, as in HSE06. The band gap in HSE06 is 1.81 eV, and without phonons nothing is absorbed between the two.", "The transition across r²SCAN's least direct gap, at a point near k = (0.33, −0.22, 0.13), is weak: its Kane energy 2|p|²/m is 0.56 eV, as a mean over polarisations (0.63 across c and 0.44 along c). The first transition at that point whose mean Kane energy is 1 eV or more lies 1.32 eV higher.", "Up to 9 eV, the mean ε₂, smoothed by 0.1 eV, has a peak of 14 at 2.6 eV.", "Light of 589 nm lies above the direct gap, so the index there is the real part of a complex one, which we haven't tested and which can change fast with the wavelength. The mean index rises by 0.2143 from 656 to 486 nm, for an Abbe number of 15.3, which doesn't count, since the crystal absorbs at or near those wavelengths.", "Sunlight (AM1.5G) offers 19.3 mA/cm² above the band gap of 1.81 eV, of which a film 500 nm thick on a mirror, with no reflection at its front, absorbs 16.1 by direct transitions. With only the radiative loss of a perfect absorber with that gap, a film's efficiency would be 22.3%.", "Spin–orbit coupling, which is left out, narrows the least direct gap by 0.39 eV, and may move the onsets by as much. The absorption at 589 nm could then be much stronger. A solar cell's efficiency could be far from this one."]}, "run_times": {"this_property": ["HSE06 single point with band energies (10 atoms, 4×4×4 k-mesh, bands at 2 k-points): 25 s on 16 vCPUs (AMD EPYC).", "r²SCAN single point with independent-particle optics (10 atoms, 4×4×4 k-mesh, 90 bands, k·p interpolation between the k-points): 64 s on 4 vCPUs (Intel Xeon).", "r²SCAN single point with independent-particle optics (10 atoms, 4×4×4 k-mesh, 1 k-point for the optics, 21 empty bands): 20 s on 4 vCPUs (Intel Xeon).", "Together these used 12 vCPU-minutes."]}}